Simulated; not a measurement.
{"formula": "C10H18MnN4O10", "space_group": "C2/m", "property": "refractive index and optical absorption", "method": {"name": "r²SCAN+U+rVV10 by independent particles, moved to HSE06's gap, without excitons, local fields, phonons or spin–orbit coupling", "program": "dft", "known_error": "We have no test on magnets, and in our tests on 54 other crystals with direct gaps over 1.2 eV, it missed the refractive index measured below the gap by 3% on average."}, "notes": ["In a magnet one shift for all transitions is crude, and those within an ion's own shell, which colour many such crystals, are missing.", "The onsets share the error of HSE06's gap. In our tests on eight chalcogenides of divalent manganese, HSE06 missed the measured gap by 0.3 eV on average, and was about 1 eV too narrow in the one oxide.", "Coordinates of k are in the reciprocal axes of the conventional cell.", "The remaining notes are on the crystal's structure and ground state.", "In our tests on oxides of divalent Mn or Ni, the gap in r²SCAN with a U was mostly too narrow, by up to 1.8 eV.", "r²SCAN+U+rVV10 can choose the wrong magnetic order, or give one to a crystal that really has none."], "caution": "The crystal's structure or ground state is in some doubt; see the notes after the results.", "values": {"refractive_index_at_long_wavelengths": 1.68, "electronic_permittivity": 2.82, "refractive_index_at_589_nm": 1.71, "refractive_index_at_589_nm_by_polarisation": {"along b": 1.49, "at 21° from c": 1.79, "at 13° from a": 1.82}, "birefringence_at_long_wavelengths": 0.3, "birefringence_at_589_nm": 0.328, "abbe_number": null, "onset_of_direct_absorption_at_1_per_μm_eV": 4.9, "onset_above_band_gap_eV": 2.2, "onset_of_direct_absorption_at_10_per_μm_eV": 5.21, "direct_absorption_at_589_nm_per_μm": 0, "efficiency_of_an_ideal_solar_cell_0.5_μm_thick_by_direct_absorption_percent": 1.6}, "structure": {"cell": {"a": 18.991, "b": 6.489, "c": 6.176, "beta": 98.78}, "sites": [["N", "4i", 0.1081, 0, 0.8949], ["N", "4i", 0.1661, 0, 0.0465], ["H", "4i", 0.0638, 0, 0.57], ["H", "4i", 0.1808, 0, 0.432], ["H", "4i", 0.2742, 0, 0.1137], ["H", "4i", 0.3883, 0, 0.3748], ["H", "4i", 0.3959, 0, 0.1245], ["H", "8j", 0.0087, 0.3246, 0.7253], ["H", "8j", 0.0701, 0.3259, 0.2251], ["Mn", "2a", 0, 0, 0], ["C", "4i", 0.1133, 0, 0.6826], ["C", "4i", 0.1785, 0, 0.6064], ["C", "4i", 0.2296, 0, 0.9813], ["C", "4i", 0.2391, 0, 0.7611], ["C", "4i", 0.3119, 0, 0.6928], ["O", "4i", 0.3148, 0, 0.493], ["O", "4i", 0.3657, 0, 0.8438], ["O", "4i", 0.4237, 0, 0.2721], ["O", "8j", 0.0313, 0.234, 0.2519]], "relaxed_in": "r²SCAN+U+rVV10 (U = 1.7 eV on Mn)", "starting_structure": "a measured one from the Crystallography Open Database"}, "ground_state": {"method": "r²SCAN+U+rVV10", "program": "dft", "energy_above_hull_meV_per_atom": 186, "magnetic_order": "ferromagnetic", "kind_of_order_is_decided_in_this_method": false}, "notes_on_the_results": {"notes": ["Every transition is moved up by 1.17 eV, which makes the least direct gap 2.72 eV, as in HSE06. The band gap in HSE06 is 2.70 eV, and without phonons nothing is absorbed between the two.", "The transition across r²SCAN+U+rVV10's least direct gap, at the zone-boundary point k = (0, 0, 0.5), is forbidden or nearly so: its Kane energy 2|p|²/m is under 0.01 eV. The first transition at that point whose mean Kane energy is 1 eV or more lies 2.79 eV higher.", "Direct absorption that is under 1 per μm, but can still matter in a thick piece, begins at the least direct gap of 2.72 eV.", "Some polarisation reaches 1 per μm at 3.15 eV, and each has done so by 4.90 eV. But they don't all reach it at once until 5.17 eV.", "Up to 10 eV, the mean ε₂, smoothed by 0.1 eV, has peaks of 4.3 at 6.2 eV, 1.8 at 7.2 eV and 1.6 at 8.5 eV.", "The mean index rises by 0.0245 from 656 to 486 nm, for an Abbe number of 29.0, which doesn't count, since the crystal absorbs at or near those wavelengths.", "Sunlight (AM1.5G) offers 4.0 mA/cm² above the band gap of 2.70 eV, of which a film 500 nm thick on a mirror, with no reflection at its front, absorbs 0.7. With only the radiative loss of a perfect absorber with that gap, a film's efficiency would be 1.6%.", "The remaining notes are on the crystal's structure and ground state.", "Its volume ends 6% smaller than in the measured structure from which it began. The calculation leaves out thermal and zero-point expansion.", "The magnetic order is undecided, since the lowest states are too close to rank with confidence.", "The gap depends on the order: in r²SCAN+U+rVV10 and on the same k-points, another state, with opposed spins and no net moment, has a gap that is 0.06 eV wider."]}, "run_times": {"this_property": ["HSE06 single point with band energies (43 atoms, 25 k-points, bands at 5 k-points, spin-polarised): 41 s on 16 vCPUs (AMD EPYC).", "r²SCAN+U+rVV10 single point with independent-particle optics (43 atoms, 120 k-points, 60-point k-mesh for the optics, 181 bands, k·p interpolation between the k-points, spin-polarised): 1.8 min on 16 vCPUs (AMD EPYC).", "r²SCAN+U+rVV10 single point with independent-particle optics (43 atoms, 120 k-points, 1 k-point for the optics, 60 empty bands, spin-polarised): 70 s on 16 vCPUs (AMD EPYC).", "Together these used 59 vCPU-minutes."]}}